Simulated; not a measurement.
{"formula": "AgCuGa2O4", "space_group": "P-6m2", "property": "point defect", "of": {"defect": "Mg on Ga's site"}, "method": {"name": "r²SCAN supercell at one k-point, searched from several starting structures in PBEsol, relaxed in VASP, given its energies by single points in our DFT code, corrected for its size, and set against HSE06's band edges", "program": "VASP 6.6.1 for the supercells' structures, with our DFT code for their energies, our DFT code for the band edges and the permittivity, and pydefect 0.10.1 for the correction", "known_error": "Twenty-four acceptors' levels were 0.26 eV from measured ones on average, and mostly too deep; formation energies were 0.5 eV off for Schottky and Frenkel pairs, nearly all in halides, and a like calculation of neutral oxygen vacancies was 0.8 eV off. All those tests but the oxygen vacancies' had VASP's energies for the supercells, and not our DFT code's. The cells weren't relaxed again in our DFT code, which would usually change the energies only slightly."}, "notes": ["Charges from +1 to −1 were calculated, in a supercell of 96 atoms whose images lie 10.3 Å apart. There, at one mean-value k-point, away from Γ, VASP relaxed eight defect structures with PBEsol, and then, with r²SCAN, the best at each charge that the defect held. A relaxation stops, often at its first step in the second functional, once it is predicted to gain under 4 meV more in the first or 8 meV in the second, and that gain is counted. One that runs out of steps may have up to 50 meV left. The size correction (after Kumagai and Oba) uses a static permittivity of 7.6 to 11.6 by axis.", "Only the nearest neighbours are listed, so longer bonds may be left out.", "The remaining notes are on the crystal's structure and ground state.", "r²SCAN binds monovalent Cu in oxides too weakly against divalent Cu and the metal, by about 0.1 eV for each Cu atom in our test against measurement. So it makes Cu₂O unstable against CuO and Cu, though the real one is stable.", "r²SCAN puts Cu's and Ag's filled d levels too high, so such a compound's gap is typically 0.8 to 1.5 eV too narrow, and can close."], "caution": "Some of these results are doubtful; see the notes after them.", "structure": {"cell": {"a": 2.976, "c": 11.924}, "sites": [["Ag", "1a", 0, 0, 0], ["Cu", "1d", "1/3", "2/3", 0.5], ["Ga", "2i", "2/3", "1/3", 0.2605], ["O", "2g", 0, 0, 0.1763], ["O", "2h", "1/3", "2/3", 0.3449]], "relaxed_in": "r²SCAN", "starting_structure": "a calculated one from the Open Quantum Materials Database"}, "values": {"host_band_gap_eV": 1.64, "stable_charges": [0, -1], "further_charges_may_be_stable": true, "transition_levels": [{"charges": "0/-1", "above_valence_band_eV": null, "below_conduction_band_eV": null}], "formation_energy_with_fermi_level_at_valence_band_top_eV": {"0": null, "-1": 1.16}, "formation_energy_with_fermi_level_in_mid_gap_eV": 0.34, "growth_for_these_energies": {"favours_the_defect": "most", "chemical_potentials_from_elements_at_0_K_eV": {"Mg": -5.21, "Ga": -3.57}, "in_equilibrium_with": ["the phases into which the crystal would decompose, in its place", "O₂ gas at 1000 K and 1 bar", "solid Ga₂O₃ from the Materials Project", "solid MgGa₂O₄ from OQMD"]}}, "ground_state": {"method": "r²SCAN", "program": "our DFT code", "energy_above_hull_meV_per_atom": 31, "magnetic_order": "none"}, "notes_on_the_results": {"notes": ["Aligned by the mean electrostatic potential, HSE06's valence-band top lies 0.78 eV below r²SCAN's, and its conduction-band bottom 0.23 eV above r²SCAN's, whose gap is 0.64 eV with the supercell's settings. Unless it is said below, a deep level stays put while those edges move, so its depth changes by that edge's shift.", "The formation energies and levels are from single points in our DFT code with r²SCAN, at the same k-point, on the structures that VASP relaxed: the perfect cell's and the defect's at a charge of −1. The elements' energies are our DFT code's too, as the chemical potentials are. The structures, the spins, the orbitals that decide which states count and the band masses are VASP's. So are r²SCAN's own gap and band edges above.", "The level (0/−1) isn't settled: at a charge of 0, no state was found that holds its hole, but with a calculated band mass of 4.5 free-electron masses that would be bound too tightly for a hydrogen-like model. It isn't known whether the defect can turn positive.", "At a charge of −1, it has 6 O at 2.05 Å, where Ga had 6 O at 1.99 Å.", "These energies put the crystal 31 meV per atom above its competing phases of other formulas, so it is taken as level with them, which narrows the chemical potentials' range or fixes them.", "These further numbers aren't settled. With a calculated band mass of 4.5 free-electron masses, a hydrogen-like model would bind the hole at a charge of 0 by roughly 0.61 eV, though it doesn't hold for so tight an orbit.", "These numbers aren't settled, and are only for information. With the Fermi level at the valence-band top, the formation energy came out at 0.92 eV or less at a charge of 0. A bound isn't a run's energy, but that of the next charge with a weakly bound carrier added.", "O₂ is taken as no richer than at 1000 K and 1 bar, and all else is at 0 K. With the Fermi level less than 0.48 eV below the conduction-band bottom its energy is below zero, so it would form until it had pushed the Fermi level back."]}, "run_times": {"this_property": ["Our DFT code, r²SCAN single point (8 atoms, 128 k-points): 8 s on 4 vCPUs (AMD EPYC).", "Our DFT code, HSE06 single point with band energies (8 atoms, 243 k-points, bands at 4 k-points): 70 s on 16 vCPUs (AMD EPYC).", "Our DFT code, r²SCAN single point with band energies (8 atoms, 300 k-points, bands at 4 k-points): 6 s on 4 vCPUs (AMD EPYC).", "Our DFT code, r²SCAN DFPT Γ-point phonons, permittivity and Born charges with their ground state (8 atoms, 363 k-points, further k-points of its own for the field's response): 34 s on 16 vCPUs (AMD EPYC).", "pydefect, finite-size charge corrections, 7 runs: 3 to 4 s each on 4 vCPUs (AMD EPYC), summing to 22 s.", "Our DFT code, r²SCAN single point, 2 runs (96 atoms, 1 k-point): 43 s (charged cell) and 46 s on 4 vCPUs (Intel Xeon).", "Its runs, timed or not, include those on the perfect crystal, and any on an element, but not those behind its hull of competing phases."]}}